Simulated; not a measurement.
{"formula": "Na(H2)(SH)", "space_group": "Pmc2_1", "property": "Bader charges", "method": {"name": "r²SCAN+rVV10, with Bader's analysis of the density", "program": "our DFT code", "known_error": "In our tests on over 100 crystals, our DFT code's and VASP's mean charges of an element differed by 0.01 e in the median, and by about 0.3 e at most, in perchlorates, where our DFT code's match a calculation with all the electrons."}, "notes": ["Sites are numbered by element in the order of the structure's list, and are given only where an element's atoms differ by 0.05 e or more.", "A Bader charge is not an oxidation state: in a salt it's usually smaller, and in an alloy it also counts how the atoms share the space.", "Our own script averages the atoms' charges, and gives any maximum of the density on a bond between two like atoms of a non-metal or metalloid to those atoms.", "The remaining notes are on the crystal's structure and ground state.", "The gap in r²SCAN+rVV10 is typically 20 to 30% too narrow, by our tests."], "structure": {"cell": {"a": 4.022, "b": 11.619, "c": 4.015}, "sites": [["Na", "2a", 0, 0.1637, 0], ["H", "2b", 0.5, 0.0422, 0.4149], ["H", "2b", 0.5, 0.3679, 0.0762], ["H", "2b", 0.5, 0.4143, 0.9477], ["S", "2b", 0.5, 0.1543, 0.5016]], "relaxed_in": "r²SCAN+rVV10", "starting_structure": "a calculated one from the Alexandria database"}, "values": {"mean_charges_e": {"Na": 0.87, "H": -0.03, "S": -0.77}, "charges_of_unlike_sites_e": {"H1": -0.08, "H2": 0.0, "H3": -0.01}, "mean_basin_volumes_Å3": {"Na": 10.8, "H": 8.9, "S": 37.7}}, "ground_state": {"method": "r²SCAN+rVV10", "program": "our DFT code", "energy_above_hull_meV_per_atom": 49, "magnetic_order": "none"}, "notes_on_the_results": {"notes": ["The basins leave out 20% of the cell, where the density is under 0.001 electrons per bohr³."]}, "run_times": {"this_property": ["Our DFT code, r²SCAN+rVV10 single point with Bader charges (10 atoms, 196 k-points): 22 s on 4 vCPUs (Intel Xeon)."]}}